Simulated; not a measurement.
{"formula": "Sr3Ga3Ge2NbO14", "space_group": "P321", "property": "surface energy and band edges", "of": {"face": "(1 0 -1 0)", "termination": "O, with Sr at 0.81 Å beneath it as cut"}, "method": {"name": "r²SCAN on a slab, with HSE06 for the band edges that are marked so", "program": "dft", "known_error": "In our tests on ten faces, ionisation energies were on average 0.4 eV off in HSE06 and 0.8 in r²SCAN, and up to 1.1 and 1.7 too low (MgO), and seven faces' affinities 0.3 and 0.4 eV off on average, and up to 0.9 and 1.2; the surface energy is untested."}, "notes": ["The band edges are the crystal's own, and leave out the face's states in the gap.", "The cut isn't flat, but goes round some atoms.", "The cut breaks 14.0 Sr–O (2.57 to 2.92 Å) and 4.7 Ga–O (1.87 Å) bonds per nm², for the two new faces together.", "The slab is bare and stoichiometric. A learned potential (PET-OMat) chose its cut and starting positions, from which r²SCAN relaxed it, with its middle held. A reconstruction may have been missed.", "The remaining notes are on the crystal's structure and ground state.", "In a wide-gap oxide of Ti, V, Nb, Ta, Mo or W, the gap in r²SCAN is typically 0 to 15% below the measured edge of absorption, by our tests."], "caution": "Some of these results are doubtful; see the notes after them.", "structure": {"cell": {"a": 8.39, "c": 5.12}, "sites": [["Sr", "3e", 0.4247, 0, 0], ["Ga", "3f", 0.7519, 0, 0.5], ["Ge", "2d", "1/3", "2/3", 0.4686], ["Nb", "1a", 0, 0, 0], ["O", "2d", "1/3", "2/3", 0.8034], ["O", "6g", 0.0897, 0.2183, 0.7666], ["O", "6g", 0.1587, 0.6951, 0.3201]], "relaxed_in": "r²SCAN", "starting_structure": "a calculated one from the Materials Cloud three-dimensional crystals database, as copied in the data set Massive Atomic Diversity", "slab": {"atoms": 69, "thickness_A": 21.8, "surface_cell": {"a": 5.12, "b": 8.39, "gamma": 90.0}}}, "values": {"surface_energy_J_per_m2": 0.98, "ionisation_energy_eV": 7.33, "electron_affinity_eV": 3.27, "ionisation_energy_hse06_eV": 8.13, "electron_affinity_hse06_eV": 2.98, "gap_at_face_eV": 3.03, "filled_surface_states_above_valence_top_eV": 1.02, "tensile_surface_stress_averaged_over_directions_N_per_m": -0.7, "outer_atoms_move_out_from_slab_middle_A": {"O": -0.12}}, "ground_state": {"method": "r²SCAN", "program": "dft", "energy_above_hull_meV_per_atom": 0, "magnetic_order": "none"}, "notes_on_the_results": {"notes": ["Relaxing forms new Ga–O bonds of 1.96 Å in place of severed ones.", "The surface stress isn't converged with thickness: a thinner slab gives -0.4 N/m."]}, "run_times": {"this_property": ["The learned potential PET-OMat, first guess at the structure, which DFT may not use (23 atoms): 13 s on 4 vCPUs (AMD EPYC).", "The learned potential PET-OMat, screening and relaxations of candidate slabs, 4 runs (at most 128 atoms): from 1.7 min (1 face) to 13 min (12 faces) on 16 vCPUs (AMD EPYC), summing to 20 min.", "r²SCAN relaxation in a fixed cell, 5 runs (cell with vacuum): from 33 s (46 atoms, 8 k-points, 7 steps) to 4.6 min (115 atoms, 24 k-points, 6 steps) on 16 vCPUs (AMD EPYC), summing to 9.0 min.", "r²SCAN single point, 16 runs: from 13 s (46 atoms, 12 k-points, cell with vacuum) to 9.3 min (138 atoms, 36 k-points, cell with vacuum) on 16 vCPUs (AMD EPYC), summing to 49 min.", "r²SCAN single point, 5 runs: from 19 s (23 atoms, 48 k-points) to 39 s (23 atoms, 72 k-points) on 4 vCPUs (AMD EPYC), summing to 2.7 min.", "r²SCAN single point with band energies (69 atoms, 12 k-points, bands at 22 k-points, cell with vacuum): 74 s on 16 vCPUs (AMD EPYC).", "r²SCAN single point with band energies (23 atoms, 36 k-points, bands at 1 k-point): 15 s on 4 vCPUs (AMD EPYC).", "HSE06 single point with band energies (23 atoms, 36 k-points, bands at 5 k-points): 64 s on 16 vCPUs (AMD EPYC).", "HSE06 single point, 2 runs (cell with vacuum): 72 s (46 atoms, 6 k-points) and 5.3 min (69 atoms, 8 k-points) on 16 vCPUs (AMD EPYC).", "Together these used 23 vCPU-hours.", "These runs were for 5 cuts of its faces together."]}}